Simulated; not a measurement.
{"formula": "C4H9N7", "space_group": "P2_1/m", "property": "electric field gradients and quadrupole couplings", "method": {"name": "r²SCAN+rVV10", "program": "dft", "known_error": "In our tests on 74 crystals, 83 quadrupole couplings of various elements lay typically 10% from the measured ones, and within 25% four times in five, though small ones can be far off."}, "notes": ["The gradients are for atoms at rest. Vzz is the tensor's principal value of largest size. A coupling is the size of eQVzz/h, for the isotope's tabulated quadrupole moment Q (Stone, IAEA, INDC(NDS)-0833, 2021). A site's number counts its element's sites in the structure's order.", "Our tests had no ²H, and no ¹⁴N in a molecule. Where water or a CH₃, NH₃ or NH₄ group turns, a measured coupling is an average, and can be far smaller.", "The remaining notes are on the crystal's structure and ground state.", "In a crystal of molecules, the gap in r²SCAN+rVV10 was typically 35 to 45% narrower than by G₀W₀ in our tests."], "structure": {"cell": {"a": 6.924, "b": 6.603, "c": 7.637, "beta": 96.13}, "sites": [["C", "2e", 0.0812, 0.25, 0.3316], ["C", "2e", 0.2179, 0.25, 0.198], ["C", "4f", 0.1098, 0.6376, 0.7041], ["H", "2e", 0.0095, 0.25, -0.0159], ["H", "2e", 0.1497, 0.25, 0.4658], ["H", "2e", 0.2492, 0.25, 0.9354], ["H", "2e", 0.4533, 0.25, 0.3816], ["H", "2e", 0.5022, 0.25, 0.1583], ["H", "4f", 0.1358, 0.56, 0.8291], ["H", "4f", 0.1598, 0.5618, 0.592], ["N", "2e", 0.1544, 0.25, 0.0287], ["N", "2e", 0.4056, 0.25, 0.2502], ["N", "2e", 0.4565, 0.25, 0.7772], ["N", "2e", 0.5453, 0.25, 0.6329], ["N", "2e", 0.5903, 0.25, 0.9131], ["N", "2e", 0.7343, 0.25, 0.6796], ["N", "2e", 0.7614, 0.25, 0.8526]], "relaxed_in": "r²SCAN+rVV10", "starting_structure": "a measured one from the Crystallography Open Database"}, "values": {"sites": {"C1": {"Vzz_1e21_V_per_m2": 2.0, "asymmetry": 0.72}, "C2": {"Vzz_1e21_V_per_m2": 3.9, "asymmetry": 0.48}, "C3": {"Vzz_1e21_V_per_m2": 2.06, "asymmetry": 0.33}, "H1": {"Vzz_1e21_V_per_m2": 2.85, "asymmetry": 0.2, "isotope": "2H", "quadrupole_coupling_size_MHz": 0.197, "highest_NQR_line_MHz": 0.158}, "H2": {"Vzz_1e21_V_per_m2": 2.85, "asymmetry": 0.1, "isotope": "2H", "quadrupole_coupling_size_MHz": 0.197, "highest_NQR_line_MHz": 0.153}, "H3": {"Vzz_1e21_V_per_m2": 3.16, "asymmetry": 0.18, "isotope": "2H", "quadrupole_coupling_size_MHz": 0.218, "highest_NQR_line_MHz": 0.173}, "H4": {"Vzz_1e21_V_per_m2": 2.94, "asymmetry": 0.2, "isotope": "2H", "quadrupole_coupling_size_MHz": 0.203, "highest_NQR_line_MHz": 0.163}, "H5": {"Vzz_1e21_V_per_m2": 3.09, "asymmetry": 0.18, "isotope": "2H", "quadrupole_coupling_size_MHz": 0.214, "highest_NQR_line_MHz": 0.17}, "H6": {"Vzz_1e21_V_per_m2": 2.9, "asymmetry": 0.07, "isotope": "2H", "quadrupole_coupling_size_MHz": 0.2, "highest_NQR_line_MHz": 0.154}, "H7": {"Vzz_1e21_V_per_m2": 2.92, "asymmetry": 0.05, "isotope": "2H", "quadrupole_coupling_size_MHz": 0.202, "highest_NQR_line_MHz": 0.154}, "N1": {"Vzz_1e21_V_per_m2": -6.45, "asymmetry": 0.45, "Vzz_axis": "along b", "isotope": "14N", "quadrupole_coupling_size_MHz": 3.19, "highest_NQR_line_MHz": 2.75}, "N2": {"Vzz_1e21_V_per_m2": -5.76, "asymmetry": 0.5, "Vzz_axis": "along b", "isotope": "14N", "quadrupole_coupling_size_MHz": 2.85, "highest_NQR_line_MHz": 2.49}, "N3": {"Vzz_1e21_V_per_m2": -8.61, "asymmetry": 0.44, "Vzz_axis": "along a", "isotope": "14N", "quadrupole_coupling_size_MHz": 4.25, "highest_NQR_line_MHz": 3.66}, "N4": {"Vzz_1e21_V_per_m2": -8.46, "asymmetry": 0.49, "Vzz_axis": "at 54° to its shortest bond (to N)", "isotope": "14N", "quadrupole_coupling_size_MHz": 4.18, "highest_NQR_line_MHz": 3.65}, "N5": {"Vzz_1e21_V_per_m2": -8.54, "asymmetry": 0.45, "Vzz_axis": "at 54° to its shortest bond (to N)", "isotope": "14N", "quadrupole_coupling_size_MHz": 4.22, "highest_NQR_line_MHz": 3.64}, "N6": {"Vzz_1e21_V_per_m2": -9.21, "asymmetry": 0.36, "Vzz_axis": "at 54° to its shortest bond (to N)", "isotope": "14N", "quadrupole_coupling_size_MHz": 4.55, "highest_NQR_line_MHz": 3.82}, "N7": {"Vzz_1e21_V_per_m2": -8.39, "asymmetry": 0.48, "Vzz_axis": "at 54° to its shortest bond (to N)", "isotope": "14N", "quadrupole_coupling_size_MHz": 4.15, "highest_NQR_line_MHz": 3.61}}}, "ground_state": {"method": "r²SCAN+rVV10", "program": "dft", "energy_above_hull_meV_per_atom": 237, "magnetic_order": "none"}, "notes_on_the_results": {"notes": ["By Löwdin's projections, N3's p orbital along the axis of Vzz holds 1.48 electrons, and the two across it 1.08 each on average; N5's p orbital along the axis of Vzz holds 1.48 electrons, and the two across it 1.08 each on average; N6's p orbital along the axis of Vzz holds 1.49 electrons, and the two across it 1.06 each on average. These counts move charge from anions to cations, so they compare only between sites with like neighbours, and to about 0.03 electron. In our tests such counts followed large changes of a gradient, but not always those of about 10%.", "The remaining notes are on the crystal's structure and ground state.", "Its volume ends 8% smaller than in the measured structure from which it began. The calculation leaves out thermal and zero-point expansion."]}, "run_times": {"this_property": ["r²SCAN+rVV10 single point with electric field gradients (40 atoms, 120 k-points): 8 s on 16 vCPUs (AMD EPYC).", "r²SCAN+rVV10 single point (40 atoms, 120 k-points): 10 s on 16 vCPUs (AMD EPYC).", "Together these used 4.8 vCPU-minutes."]}}